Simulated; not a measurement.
{"formula": "Sr2NiRh3Sn4", "space_group": "P-4m2", "property": "relaxed structure and formation energy", "method": {"name": "r²SCAN", "program": "dft", "known_error": "On alloys and other crystals with few anions or none in our tests, it missed measured formation enthalpies by 0.05 eV per atom and volumes by 1.5% on average. Its competing phases and elements may have used any of our builds. Put on one zero, their energies agreed within 0.13 meV per atom in nine of ten, but about one magnetic run in fifty ended in another state."}, "notes": ["A learned potential took the relaxation's first steps, and DFT finished it. No distortion of lower symmetry was looked for, except any that an order of spins or orbitals brings, so the crystal may be unstable against one.", "The values with spin–orbit coupling rest on a further run, with no atom moved. All the others leave it out.", "The hull is built from a list of measured and predicted phases of these elements, in the same method. Most of those were relaxed by a learned potential and then loosely by DFT, which in a few left the potential's cell as it was.", "In our tests the cohesive energies of 22 transition metals missed by 0.4 eV per atom on average, and a compound carries its elements' errors in proportion.", "The states at the Fermi level are averaged over about 0.1 eV.", "A label such as Rh1 counts that element's sites, in the structure's order.", "Our list of phases has no other structure of this formula, so none was compared.", "r²SCAN puts grey tin, the reference for Sn, about 0.1 eV per atom too far below white tin, the metal (against the real difference in Mehl et al., arXiv:2010.07168). So a metal's formation energy can be about 0.1 eV too high for each Sn atom, as our fit to measured intermetallics also finds, with a wide scatter. That changes its energy above the hull only where elemental Sn is a competing phase."], "values": {"formation_energy_eV_per_atom": -0.584, "energy_above_hull_meV_per_atom": 36, "cohesive_energy_eV_per_atom": 4.34, "band_gap_eV": 0.0, "states_at_fermi_level_per_eV_per_atom": 0.67, "unenhanced_sommerfeld_coefficient_mJ_per_K2_per_mol_of_atoms": 1.58, "density_g_per_cm3": 7.67, "volume_Å3_per_atom": 22.03, "magnetic_order": "none", "formation_energy_with_spin_orbit_eV_per_atom": -0.582, "band_gap_with_spin_orbit_eV": 0.0, "states_at_fermi_level_with_spin_orbit_per_eV_per_atom": 0.68, "dimensions_of_bonding": 3, "is_polar": false, "nearest_neighbours_Å": {"Ni–Sn": 2.6, "Rh–Sn": 2.6, "Sr–Ni": 3.41}, "neighbours": {"Sr": "2 Ni at 3.41 Å, 6 Rh (2 at 3.41 and 4 at 3.51 Å) and 9 Sn (4 at 3.49, 4 at 3.55 and 1 at 3.75 Å)", "Ni": "4 Sn at 2.60 Å, 4 Rh at 3.25 Å and 4 Sr at 3.41 Å", "Rh1": "4 Sn at 2.60 Å, 4 Ni at 3.25 Å and 4 Sr at 3.41 Å", "Rh2": "5 Sn (1 at 2.64 and 4 at 2.67 Å) and 4 Sr at 3.51 Å", "Sn1 and Sn2": "4 Rh at 2.67 Å, 4 Sn at 3.25 Å and 4 Sr at 3.55 Å [distorted cuboctahedron]", "Sn3": "2 Ni at 2.60 Å, 3 Rh (2 at 2.60 and 1 at 2.64 Å) and 5 Sr (4 at 3.49 and 1 at 3.75 Å)"}, "lowest_mixture_of_other_formulas": [{"formula": "SrRh2Sn2", "space_group": "P4/nmm", "share_of_atoms": 0.5, "formation_energy_eV_per_atom": -0.679, "structure_is_from": "OQMD"}, {"formula": "SrNiRhSn2", "space_group": "P4/nmm", "share_of_atoms": 0.5, "formation_energy_eV_per_atom": -0.561, "structure_is_from": "OQMD"}], "energy_above_that_mixture_meV_per_atom": 36}, "structure": {"cell": {"a": 4.59, "c": 10.458}, "sites": [["Sr", "2g", 0, 0.5, 0.2412], ["Ni", "1a", 0, 0, 0], ["Rh", "1b", 0.5, 0.5, 0], ["Rh", "2g", 0, 0.5, 0.6301], ["Sn", "1c", 0.5, 0.5, 0.5], ["Sn", "1d", 0, 0, 0.5], ["Sn", "2g", 0, 0.5, 0.8828]], "relaxed_in": "r²SCAN", "before_relaxation": {"source": "a calculated one from the Alexandria database", "space_group": "P-4m2", "cell": {"a": 4.635, "c": 10.552}, "sites": [["Sr", "2g", 0, 0.5, 0.2404], ["Ni", "1a", 0, 0, 0], ["Rh", "1b", 0.5, 0.5, 0], ["Rh", "2g", 0, 0.5, 0.6295], ["Sn", "1c", 0.5, 0.5, 0.5], ["Sn", "1d", 0, 0, 0.5], ["Sn", "2g", 0, 0.5, 0.8817]]}}, "notes_on_the_results": {"notes": ["The formation energy is relative to fcc Sr (ferromagnetic in r²SCAN, unlike the real metal; the moments lower that metal by about 8 meV per Sr atom), ferromagnetic fcc Ni, fcc Rh and grey Sn.", "No lower state came from starting with parallel or opposed spins."]}, "run_times": {"relaxation_and_ground_state": ["The learned potential PET-OMat, first guess at the structure, which DFT may not use (10 atoms): 11 s on 4 vCPUs (AMD EPYC).", "r²SCAN single point, 8 runs: from 17 s (10 atoms, 144 k-points, light settings) to 66 s (20 atoms, 72 k-points, spin-polarised, light settings) on 4 vCPUs (AMD EPYC), summing to 4.5 min.", "r²SCAN single point (20 atoms, 72 k-points, spin-polarised, light settings): 24 s on 16 vCPUs (AMD EPYC).", "r²SCAN relaxation (10 atoms, 192 k-points, 5 steps): 14 s on 16 vCPUs (AMD EPYC).", "r²SCAN single point with band energies (10 atoms, 196 k-points, bands at 121 k-points): 19 s on 16 vCPUs (AMD EPYC).", "r²SCAN single point with density of states (10 atoms, 147 k-points, 1,176-point k-mesh for the density of states): 13 s on 16 vCPUs (AMD EPYC).", "r²SCAN+SOC single point with density of states (10 atoms, 147 k-points, 1,176-point k-mesh for the density of states): 43 s on 16 vCPUs (AMD EPYC).", "Together these used 49 vCPU-minutes."]}}